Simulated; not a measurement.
{"formula": "V2RuGa", "space_group": "Immm", "property": "relaxed structure and formation energy", "method": {"name": "r²SCAN", "program": "dft", "known_error": "On magnetic metals in our tests, it missed measured formation enthalpies by 0.08 eV per atom and volumes by 2% on average. Its competing phases and elements may have used any of our builds. Put on one zero, their energies agreed within 0.13 meV per atom in nine of ten, but about one magnetic run in fifty ended in another state."}, "notes": ["A learned potential took the relaxation's first steps, and DFT finished it. No distortion of lower symmetry was looked for, except any that an order of spins or orbitals brings, so the crystal may be unstable against one.", "The hull is built from a list of measured and predicted phases of these elements, in the same method. Most of those were relaxed by a learned potential and then loosely by DFT, which in a few left the potential's cell as it was.", "In our tests the cohesive energies of 22 transition metals missed by 0.4 eV per atom on average, and a compound carries its elements' errors in proportion.", "The states at the Fermi level are averaged over about 0.1 eV.", "The formation energy is relative to bcc V, hcp Ru and α-Ga.", "Our list of phases has no other structure of this formula, so none was compared."], "caution": "Some of these results are doubtful; see the notes after them.", "values": {"formation_energy_eV_per_atom": -0.341, "energy_above_hull_meV_per_atom": 86, "cohesive_energy_eV_per_atom": 4.96, "band_gap_eV": 0.0, "states_at_fermi_level_per_eV_per_atom": 0.88, "unenhanced_sommerfeld_coefficient_mJ_per_K2_per_mol_of_atoms": 2.08, "density_g_per_cm3": 8.39, "volume_Å3_per_atom": 13.49, "magnetic_order": "antiferromagnetic", "kind_of_order_is_decided_in_this_method": true, "net_moment_μB_per_formula_unit": 0.0, "dimensions_of_bonding": 3, "is_polar": false, "nearest_neighbours_Å": {"V–Ru": 2.56, "Ru–Ga": 2.57}, "neighbours": {"V": "4 Ru (2 at 2.56 and 2 at 3.04 Å), 6 V (4 at 2.57 and 2 at 3.06 Å) and 4 Ga (2 at 2.71 and 2 at 2.90 Å)", "Ru": "8 V (4 at 2.56 and 4 at 3.04 Å), 4 Ga at 2.57 Å and 2 Ru at 3.06 Å", "Ga": "4 Ru at 2.57 Å, 8 V (4 at 2.71 and 4 at 2.90 Å) and 2 Ga at 3.06 Å"}, "lowest_mixture_of_other_formulas": [{"formula": "V5RuGa2", "space_group": "P-4m2", "share_of_atoms": 0.667, "formation_energy_eV_per_atom": -0.364, "structure_is_by_analogy": true}, {"formula": "Ru2VGa", "space_group": "Fm-3m", "share_of_atoms": 0.333, "formation_energy_eV_per_atom": -0.554, "structure_is_from": "the Materials Project"}], "energy_above_that_mixture_meV_per_atom": 86}, "structure": {"cell": {"a": 3.064, "b": 4.115, "c": 8.557}, "sites": [["V", "4i", 0, 0, 0.239], ["Ru", "2b", 0, 0.5, 0.5], ["Ga", "2d", 0.5, 0, 0.5]], "relaxed_in": "r²SCAN", "before_relaxation": {"source": "a calculated one from the Alexandria database", "space_group": "Immm", "cell": {"a": 3.075, "b": 4.118, "c": 8.641}, "sites": [["V", "4i", 0, 0, 0.2401], ["Ru", "2b", 0, 0.5, 0.5], ["Ga", "2d", 0.5, 0, 0.5]]}}, "notes_on_the_results": {"notes": ["DFT often gives a metal weak moments that the real one lacks, so this one's may not be real."]}, "run_times": {"relaxation_and_ground_state": ["The learned potential PET-OMat, first guess at the structure, which DFT may not use (4 atoms): 8 s on 4 vCPUs (AMD EPYC).", "r²SCAN single point, 9 runs: from 7 s (4 atoms, 160 k-points, spin-polarised) to 22 s (8 atoms, 480 k-points, spin-polarised, light settings) on 4 vCPUs (AMD EPYC), summing to 1.8 min.", "r²SCAN single point, 7 runs (8 atoms, spin-polarised): from 11 s (512 k-points, light settings) to 24 s (2,048 k-points) on 16 vCPUs (AMD EPYC), summing to 1.7 min.", "r²SCAN relaxation, 2 runs (4 atoms, 768 k-points): 13 s (7 steps) and 17 s (6 steps) on 4 vCPUs (AMD EPYC).", "r²SCAN relaxation, 3 runs: from 11 s (8 atoms, 378 k-points, spin-polarised, 5 steps) to 15 s (4 atoms, 4,320 k-points, 5 steps) on 16 vCPUs (AMD EPYC), summing to 40 s.", "r²SCAN single point with band energies (8 atoms, 2,048 k-points, bands at 353 k-points, spin-polarised): 28 s on 16 vCPUs (AMD EPYC).", "Together these used 54 vCPU-minutes."]}}